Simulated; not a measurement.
{"formula": "NaSi3BO8", "space_group": "P-1", "property": "lattice thermal conductivity", "of": {"temperature_K": 600}, "method": {"name": "the phonons' Boltzmann equation with three-phonon, four-phonon and isotope scattering, and wave-like tunnelling between branches, on forces from r²SCAN", "program": "The DFT code, phono3py 4.13 and FourPhonon 1.3, with our own scripts for the force constants", "known_error": "In our test of r²SCAN near 300 K on 7 crystals with such strongly damped phonons, it was typically a factor of 1.4 from the measured value, and mostly too low."}, "notes": ["The conductivity is a mean over directions, for the perfect lattice as it is at 0 K, whether or not that survives to this temperature.", "The force constants were fitted to the forces in 142 randomly displaced supercells, with Born charges found by perturbation theory with r²SCAN.", "The strongest bonds set the cubic forces' share, which says little of a loosely held atom.", "The carriers' medians are weighted by the heat that each mode carries, and that of the free path needn't be the product of the other two. These medians follow whichever modes still carry the heat, so more scattering can raise them.", "Branches are counted from the lowest at each wavevector.", "The phonons' mesh has 245 wavevectors, and a listed mode's share of the heat is that of all its equivalent wavevectors together. The modes nearest Γ also stand for the longer waves that the mesh misses, so their shares, and those of the lowest frequencies, depend on the mesh. The four-phonon rates are sampled at random, so the lifetime and share of a mode that is scattered mostly that way can be far off.", "Tunnelling between branches is in the conductivity, and is left out of the shares of the heat and of the medians.", "An element's sites are numbered in the order in which the structure lists them.", "Wavevectors q are in the reciprocal axes of the conventional cell.", "The remaining notes are on the crystal's structure and ground state.", "The gap in r²SCAN is typically 20 to 30% too narrow, by our tests."], "caution": "Some of these results are doubtful; see the notes after them.", "structure": {"cell": {"a": 6.818, "b": 7.194, "c": 7.441, "alpha": 115.37, "beta": 100.68, "gamma": 107.03}, "sites": [["Na", "2i", 0.1322, 0.2629, 0.2483], ["Si", "2i", 0.2096, 0.8161, 0.1964], ["Si", "2i", 0.3192, 0.8028, 0.6009], ["Si", "2i", 0.3541, 0.5471, 0.8192], ["B", "2i", 0.2216, 0.173, 0.8523], ["O", "2i", 0.0035, 0.143, 0.8722], ["O", "2i", 0.2035, 0.7085, 0.3491], ["O", "2i", 0.2119, 0.9427, 0.7492], ["O", "2i", 0.2349, 0.6506, 0.982], ["O", "2i", 0.2721, 0.2801, 0.7303], ["O", "2i", 0.2748, 0.571, 0.6101], ["O", "2i", 0.3827, 0.3103, 0.0735], ["O", "2i", 0.4181, 0.0619, 0.3256]], "relaxed_in": "r²SCAN", "starting_structure": "a measured one from the Crystallography Open Database"}, "values": {"conductivity_W_per_m_K": 2.3, "conductivity_by_axis_W_per_m_K": {"a": 2.6, "b": 2.4, "c": 2.3}, "principal_conductivities_W_per_m_K": [1.8, 2.3, 2.9], "isotopically_pure_conductivity_W_per_m_K": 2.4, "conductivity_in_100_nm_grains_W_per_m_K": 2.2, "conductivity_by_axis_within_one_100_nm_grain_W_per_m_K": {"a": 2.4, "b": 2.2, "c": 2.2}, "frequency_below_which_heat_is_carried_in_100_nm_grains_cm-1": {"50%": 83, "90%": 600}, "percent_of_heat_by_the_lowest_three_branches_in_100_nm_grains": 53, "lattice_thermal_diffusivity_mm2_per_s": 0.77, "isochoric_heat_capacity_MJ_per_m3_K": 3.06, "heat_carriers": {"median_free_path_nm": 6.8, "median_speed_km_per_s": 3.2, "median_lifetime_ps": 2.0, "percent_of_heat_capacity_that_carries_half_the_heat": 0.5}, "frequency_below_which_heat_is_carried_cm-1": {"50%": 73, "90%": 519}, "percent_of_heat_by_frequency_cm-1": {"0 to 100": 59, "100 to 200": 11, "200 to 300": 7, "300 to 400": 7, "400 to 500": 6, "500 to 600": 2, "600 to 700": 3, "700 to 800": 2, "over 800": 3}, "percent_of_heat_by_branch": {"1": 16, "2": 26, "3": 16, "4": 1, "5": 1, "6": 1, "7 to 78": 39}, "modes_that_carry_the_most_heat": [{"branch": 3, "at": "q = (1/7, −1/7, 0)", "equivalent_wavevectors": 2, "frequency_cm-1": 63, "speed_km_per_s": 7.8, "lifetime_ps": 6.3, "percent_of_heat": 5.4}, {"branch": 3, "at": "q = (1/7, 0, 0)", "equivalent_wavevectors": 2, "frequency_cm-1": 66, "speed_km_per_s": 7.7, "lifetime_ps": 3.7, "percent_of_heat": 3.0}, {"branch": 2, "at": "q = (0, 1/7, 0)", "equivalent_wavevectors": 2, "frequency_cm-1": 36, "speed_km_per_s": 4.5, "lifetime_ps": 10, "percent_of_heat": 2.8}, {"branch": 2, "at": "q = (1/7, 0, 0)", "equivalent_wavevectors": 2, "frequency_cm-1": 31, "speed_km_per_s": 4.1, "lifetime_ps": 11, "percent_of_heat": 2.5}, {"branch": 2, "at": "q = (0, 1/7, −1/5)", "equivalent_wavevectors": 2, "frequency_cm-1": 40, "speed_km_per_s": 4.0, "lifetime_ps": 8.8, "percent_of_heat": 2.4}, {"branch": 2, "at": "q = (1/7, −1/7, 0)", "equivalent_wavevectors": 2, "frequency_cm-1": 45, "speed_km_per_s": 5.9, "lifetime_ps": 4.8, "percent_of_heat": 2.4}, {"branch": 3, "at": "q = (0, 1/7, 0)", "equivalent_wavevectors": 2, "frequency_cm-1": 50, "speed_km_per_s": 6.0, "lifetime_ps": 4.7, "percent_of_heat": 2.3}, {"branch": 2, "at": "q = (1/7, 0, −1/5)", "equivalent_wavevectors": 2, "frequency_cm-1": 54, "speed_km_per_s": 5.2, "lifetime_ps": 4.8, "percent_of_heat": 2.0}], "heat_capacity_weighted_anharmonic_linewidth_percent_of_frequency": 5.4, "cubic_forces_at_classical_thermal_displacements_percent_of_harmonic": 18, "four_phonon_percent_of_heat_carrying_phonons_scattering": 26, "tunnelling_percent_of_conductivity": 42}, "ground_state": {"method": "r²SCAN", "program": "dft", "energy_above_hull_meV_per_atom": 0, "magnetic_order": "none"}, "notes_on_the_results": {"notes": ["The direction of the lowest principal value lies 30° from the normal to a and c.", "The conductivity would be 26% higher without four-phonon scattering, and unchanged in the relaxation-time approximation.", "Our own correction for the longest sound waves, which phono3py's mesh samples poorly, gives 10% of the conductivity.", "The grains' walls are taken to scatter every phonon. The conductivity in grains includes 0.98 W/(m K) of tunnelling, which was calculated again with the walls' scattering added to the modes' widths. The values by axis within one grain include tunnelling.", "Tunnelling isn't calculated again for the mean values without four-phonon scattering and with one isotope of each element, but is held at 0.98 W/(m K).", "By the fitted force constants, the lowest optical mode at Γ is 85 cm⁻¹, with 58% of its kinetic energy on Na and 34% on O; and the lowest mode of the waves that double the cell, at q = (1/2, 0, 0), is 50 cm⁻¹, with 51% of its kinetic energy on O (12% on O3 and 10% on O4) and 41% on Na. A mode can be low because its atoms are heavy, so these shares needn't show which atom is held most loosely.", "At 600 K its phonons are strongly damped. Heat then also shifts their frequencies, which is left out, and can change the value by a third or more.", "A separate calculation of its harmonic spectrum, by frozen waves, found no imaginary mode at its own wavevectors."]}, "run_times": {"this_property": ["Drawing of randomly displaced supercells: 11 s on 4 vCPUs (Intel Xeon).", "r²SCAN single point, 144 runs: from 5 s (78 atoms, 4 k-points) to 22 s (130 atoms, 9 k-points) on 16 vCPUs (AMD EPYC), summing to 23 min.", "r²SCAN single point, 2 runs (78 atoms, 2 k-points): 12 s each on 4 vCPUs (AMD EPYC).", "r²SCAN DFPT permittivity and Born charges with their ground state (26 atoms, 36 k-points, further k-points of its own for the field's response): 21 s on 16 vCPUs (AMD EPYC).", "phono3py and FourPhonon, phonon Boltzmann transport with three-phonon scattering and randomly sampled four-phonon processes, after a fit of force constants to given forces (26 atoms, 245 three-phonon q-points): 22 min on 16 vCPUs (AMD EPYC).", "Together these used 12 vCPU-hours."]}}